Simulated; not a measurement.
{"material": "amorphous SiO₂/largely crystalline HfO₂ with an oxide layer of 50% Mg and 50% V, at 3.6×10¹⁴ cations/cm²", "family": "thinner and thicker dipole layers between amorphous silica and largely crystalline hafnia", "design": {"dopant": "V", "codopant": "Mg", "share": 50, "cations": 4}, "added_cations_1e14_per_cm2": {"Mg": 1.81, "V": 1.81}, "method": "Learned potentials made this structure. NEP89 quenched the two films, and PET-MAD relaxed them, and then, with every mass set to 25 u, melted the middle of the stack at 5000 K, held it at 3200 K for 4.5 ps, cooled it to 1400 K in 9 ps and then to 100 K, and relaxed it. r²SCAN at 500 eV (PAW, Γ point, dipole correction) then relaxed it for up to 12 steps, towards 0.12 eV/Å. Atoms tagged 0 stayed where the potentials put them, and those tagged 2 moved as one body. The undoped stacks' and crystalline oxides' values were calculated beforehand in the DFT code, with the same PAW files. A threshold shift is the vacuum step of a blank, which is the same stack with a layer of HfO₂, less this stack's. The blank's layer has as many cations as this one. What HSE06 adds to the blank is taken from a blank with eight. No cell was tested for whether bonds still join the silica to the hafnia.", "check_against_measurements": "At this dose the method failed its check. With La, Al and Y, mean shifts from the blank were 0.165 V off, where predicting no shift gives 0.166, though the three came out in the measured order. From the stack with no layer, which wasn't the check's zero, they were 0.05 V off. The measured values were interpolated or scaled from other doses, and the other elements and quantities are unchecked at this one. Measured with Mg alone, in other stacks: −0.2 V (Ritzenthaler et al., ICICDT 2015) and −0.5 V (Sato et al., VLSI Symposium 2008), both at unknown doses. No measured shift was compared for V.", "limits": "There is no silicon channel, gate metal or fixed charge, and the layer was put at the interface by hand. The potentials have no explicit long-range electrostatics. PET-MAD's energies favour large dipoles more than r²SCAN's do, so it probably exaggerates differences between layers. The slab's free faces can set its gap. The melt's height is fixed by an assumed volume for each oxide, which the added thickness mostly repeats.", "note": "This is one small glass. Its step scatters from glass to glass by 0.6 to 1.2 V, depending on the layer, so only the mean of many is a prediction. A state's shares are as the DFT code divides it among the atoms, and another division would give other shares.", "zero_of_the_shifts": "The blank only adds HfO₂ to HfO₂, which should shift nothing, yet its vacuum step lies 0.21 ± 0.05 V from that of the stack with no layer, for an unknown cause. So the zero of these shifts is unsure by about that much, and those from the blank were mostly more negative than the measured ones. This layer's mean shift is negative from the blank and positive from the stack with no layer, so the calculation doesn't show which way it moves a threshold.", "threshold_shift_of_all_cells_V": {"mean": -0.188, "standard_error": 0.069, "cells": 125, "mean_from_the_stack_with_no_layer": 0.022}, "r2SCAN": {"vacuum_step_hafnia_less_silica_eV": -1.19, "slab_gap_eV": 2.638, "highest_filled_state_shares": {"Si": 0.0, "O": 0.94, "Hf": 0.06, "Mg": 0.0, "V": 0.0}, "lowest_empty_state_shares": {"Si": 0.0, "O": 0.28, "Hf": 0.03, "Mg": 0.0, "V": 0.68}, "threshold_shift_V": -0.145, "largest_force_left_eV_per_angstrom": 0.091, "dopants": {"Mg": {"effective_coordination_number": 3.36, "oxygen_bond_angstrom": 1.95, "share_of_its_oxygens_on_Si": 0.75, "share_of_its_oxygens_on_Hf": 0.38}, "V": {"effective_coordination_number": 3.84, "oxygen_bond_angstrom": 1.716, "share_of_its_oxygens_on_Si": 0.38, "share_of_its_oxygens_on_Hf": 0.5}}, "Si_O_Si_bridges": 43, "oxygens_on_one_Si": 10, "O_O_bonds": 0}, "structure_from_the_learned_potentials": {"cell_angstrom": [10.5, 10.5, 28.0], "elements": "Si O O Si Si O O O O Si O O O Si O Si O Si O O O O Si O Si Si Si Si O O Si O O O Si Si Si Si O O O O Si O O O Si O O O O O O O O Si O O O O O O O O O Si O Si O Si O Si O O O Hf O O Hf O Hf Hf Hf O O Hf Hf O Hf O O O Hf O Hf O O O O O Hf Hf O O Hf O Hf O O O O O O Hf Hf O O Hf O O O O O Hf O Hf O O O Hf O Hf O O O Hf Hf O O Hf O O O O O Mg Mg V O V O O O O O", "tags": "01111010111010101101110001110011001101001000010100111111110111100010000121221121212121122221121111212221221111211112212212112222221221121211212111111111111", "positions_angstrom": [[6.169, 8.598, 8.569], [0.249, 0.25, 12.121], [9.907, 3.133, 9.882], [9.65, 10.135, 11.03], [6.323, 4.58, 11.312], [3.147, 6.063, 6.81], [2.104, 5.216, 11.519], [7.966, 6.501, 6.066], [5.163, 8.172, 9.74], [7.723, 8.278, 12.214], [5.421, 6.52, 14.237], [3.481, 0.656, 8.229], [5.657, 4.164, 15.409], [1.668, 5.991, 7.5], [6.135, 8.52, 12.083], [1.436, 3.488, 6.2], [2.676, 9.432, 12.892], [10.347, 0.169, 13.789], [7.749, 8.847, 8.76], [1.216, 4.36, 13.961], [4.981, 1.197, 10.239], [1.335, 7.652, 11.332], [9.06, 3.06, 6.546], [9.16, 4.525, 7.191], [2.323, 1.757, 8.417], [9.403, 4.297, 10.883], [5.293, 4.882, 14.046], [1.301, 6.252, 10.503], [2.502, 4.258, 5.187], [5.231, 5.897, 5.41], [8.854, 7.897, 9.497], [7.794, 4.367, 10.675], [0.892, 1.212, 8.939], [1.892, 6.64, 8.98], [5.234, 7.52, 11.189], [10.082, 4.645, 13.951], [6.396, 6.218, 6.554], [2.486, 7.966, 12.446], [6.425, 4.864, 7.491], [9.197, 1.808, 7.58], [5.924, 6.098, 11.047], [5.918, 7.503, 7.409], [6.14, 3.351, 6.914], [2.119, 2.193, 6.865], [5.834, 2.175, 7.983], [2.974, 2.81, 9.48], [3.899, 4.96, 5.837], [3.814, 7.292, 11.842], [10.445, 3.09, 5.606], [4.702, 3.563, 6.165], [2.103, 6.84, 13.683], [3.29, 2.184, 12.044], [10.311, 5.598, 10.455], [9.593, 4.091, 12.496], [9.265, 3.974, 15.196], [4.058, 2.489, 10.705], [5.139, 3.701, 10.705], [9.045, 0.758, 10.055], [7.493, 2.953, 6.031], [3.766, 4.701, 13.559], [8.251, 7.372, 10.946], [10.032, 8.924, 9.992], [7.459, 3.778, 17.241], [9.209, 6.753, 8.397], [0.376, 6.528, 6.579], [5.028, 0.92, 8.648], [8.488, 9.683, 12.058], [9.854, 1.72, 9.062], [5.696, 10.062, 8.148], [9.309, 6.097, 6.949], [1.32, 4.409, 7.56], [2.32, 5.222, 13.14], [7.372, 10.097, 20.995], [7.365, 9.099, 17.446], [2.118, 2.362, 22.76], [5.622, 3.733, 21.285], [9.163, 3.485, 19.081], [9.15, 1.06, 14.246], [3.874, 6.317, 22.388], [1.321, 0.783, 14.418], [2.122, 3.732, 21.287], [3.793, 7.333, 18.681], [9.121, 8.983, 21.288], [5.642, 3.421, 19.098], [5.625, 5.171, 22.811], [7.445, 2.213, 18.617], [0.419, 7.436, 18.651], [7.37, 7.571, 20.804], [0.374, 6.318, 22.388], [0.369, 7.57, 20.803], [9.122, 7.613, 22.761], [5.769, 6.194, 18.68], [9.127, 10.085, 17.536], [5.624, 10.422, 22.81], [0.498, 7.569, 15.206], [2.122, 3.474, 19.21], [9.202, 8.732, 19.183], [0.494, 3.401, 17.263], [2.119, 7.612, 22.763], [10.212, 8.4, 16.902], [2.121, 8.982, 21.289], [7.374, 6.318, 22.387], [3.867, 7.57, 20.804], [7.897, 1.164, 16.871], [0.372, 1.069, 22.385], [0.372, 10.096, 20.997], [0.52, 1.977, 18.764], [9.21, 0.94, 19.009], [4.029, 8.503, 17.166], [9.028, 6.217, 18.481], [0.368, 2.32, 20.801], [0.618, 6.005, 16.79], [9.96, 6.233, 14.186], [9.34, 4.604, 17.306], [7.352, 7.45, 18.661], [9.122, 10.421, 22.811], [3.865, 2.32, 20.802], [5.433, 4.62, 17.369], [0.374, 4.847, 20.998], [2.123, 10.42, 22.812], [3.758, 3.357, 17.259], [5.619, 2.363, 22.756], [7.119, 6.741, 16.378], [2.148, 4.701, 17.569], [2.125, 5.17, 22.813], [3.872, 1.069, 22.386], [9.119, 2.363, 22.757], [3.872, 4.846, 20.998], [5.62, 7.613, 22.759], [9.122, 3.734, 21.285], [3.78, 5.858, 17.138], [7.373, 1.07, 22.384], [3.871, 10.096, 20.998], [5.592, 0.973, 18.4], [0.507, 0.532, 17.031], [5.621, 8.984, 21.287], [3.824, 1.985, 18.721], [7.368, 2.322, 20.801], [5.571, 8.726, 19.148], [5.432, 9.779, 17.262], [9.123, 5.172, 22.811], [2.042, 8.578, 19.111], [7.373, 4.849, 20.995], [2.016, 6.102, 18.972], [5.95, 9.055, 15.305], [2.309, 0.734, 12.62], [8.213, 2.304, 15.302], [1.931, 0.137, 16.026], [2.0, 9.021, 15.75], [6.61, 7.55, 14.974], [10.292, 9.107, 14.191], [2.188, 0.958, 18.985], [7.864, 7.687, 13.728], [3.471, 0.614, 16.584], [6.356, 4.353, 12.932]]}, "structure_after_r2SCAN": {"cell_angstrom": [10.5, 10.5, 28.0], "elements": "Si O O Si Si O O O O Si O O O Si O Si O Si O O O O Si O Si Si Si Si O O Si O O O Si Si Si Si O O O O Si O O O Si O O O O O O O O Si O O O O O O O O O Si O Si O Si O Si O O O Hf O O Hf O Hf Hf Hf O O Hf Hf O Hf O O O Hf O Hf O O O O O Hf Hf O O Hf O Hf O O O O O O Hf Hf O O Hf O O O O O Hf O Hf O O O Hf O Hf O O O Hf Hf O O Hf O O O O O Mg Mg V O V O O O O O", "tags": "01111010111010101101110001110011001101001000010100111111110111100010000121221121212121122221121111212221221111211112212212112222221221121211212111111111111", "positions_angstrom": [[6.169, 8.598, 8.569], [0.389, 0.148, 12.058], [9.982, 3.152, 9.794], [9.724, 10.111, 11.004], [6.39, 4.541, 11.178], [3.147, 6.063, 6.81], [2.181, 5.139, 11.434], [7.966, 6.501, 6.066], [5.191, 8.206, 9.767], [7.827, 8.219, 12.183], [5.566, 6.352, 14.139], [3.481, 0.656, 8.229], [5.825, 3.942, 15.244], [1.668, 5.991, 7.5], [6.229, 8.42, 12.102], [1.436, 3.488, 6.2], [2.878, 9.321, 12.85], [10.528, 0.024, 13.732], [7.749, 8.847, 8.76], [1.335, 4.192, 13.842], [4.978, 1.181, 10.237], [1.41, 7.598, 11.349], [9.06, 3.06, 6.546], [9.16, 4.525, 7.191], [2.323, 1.757, 8.417], [9.457, 4.27, 10.819], [5.417, 4.721, 13.929], [1.346, 6.218, 10.494], [2.502, 4.258, 5.187], [5.231, 5.897, 5.41], [8.881, 7.913, 9.466], [7.861, 4.325, 10.551], [0.892, 1.212, 8.939], [1.892, 6.64, 8.98], [5.325, 7.461, 11.165], [10.204, 4.47, 13.839], [6.396, 6.218, 6.554], [2.614, 7.86, 12.419], [6.425, 4.864, 7.491], [9.197, 1.808, 7.58], [6.032, 6.066, 10.904], [5.918, 7.503, 7.409], [6.14, 3.351, 6.914], [2.119, 2.193, 6.865], [5.834, 2.175, 7.983], [2.987, 2.817, 9.457], [3.899, 4.96, 5.837], [3.915, 7.15, 11.802], [10.445, 3.09, 5.606], [4.702, 3.563, 6.165], [2.238, 6.69, 13.624], [3.32, 2.188, 12.015], [10.351, 5.592, 10.46], [9.655, 3.944, 12.403], [9.425, 3.775, 15.083], [4.076, 2.499, 10.67], [5.172, 3.692, 10.597], [9.078, 0.775, 10.098], [7.493, 2.953, 6.031], [3.877, 4.56, 13.475], [8.329, 7.343, 10.902], [10.08, 8.928, 9.929], [7.672, 3.459, 17.046], [9.209, 6.753, 8.397], [0.376, 6.528, 6.579], [5.028, 0.92, 8.648], [8.574, 9.636, 12.041], [9.854, 1.72, 9.062], [5.696, 10.062, 8.148], [9.309, 6.097, 6.949], [1.32, 4.409, 7.56], [2.433, 5.077, 13.045], [7.598, 9.808, 20.835], [7.585, 8.802, 17.311], [2.345, 2.073, 22.6], [5.849, 3.444, 21.125], [9.37, 3.214, 18.922], [9.348, 0.927, 14.205], [4.1, 6.028, 22.228], [1.514, 0.6, 14.346], [2.348, 3.443, 21.127], [4.022, 7.056, 18.514], [9.348, 8.695, 21.128], [5.87, 3.153, 18.943], [5.851, 4.883, 22.651], [7.639, 1.929, 18.472], [0.651, 7.175, 18.499], [7.597, 7.283, 20.644], [0.6, 6.03, 22.228], [0.596, 7.282, 20.643], [9.348, 7.324, 22.601], [5.995, 5.907, 18.524], [9.317, 9.821, 17.4], [5.85, 10.133, 22.65], [0.639, 7.365, 15.074], [2.343, 3.195, 19.044], [9.427, 8.462, 19.036], [0.704, 3.139, 17.105], [2.345, 7.323, 22.603], [10.398, 8.152, 16.774], [2.348, 8.694, 21.129], [7.6, 6.029, 22.227], [4.093, 7.282, 20.644], [8.031, 0.852, 16.741], [0.598, 0.78, 22.225], [0.598, 9.807, 20.837], [0.729, 1.708, 18.608], [9.411, 0.677, 18.86], [4.261, 8.239, 17.012], [9.241, 5.949, 18.329], [0.594, 2.031, 20.641], [0.83, 5.763, 16.638], [10.074, 6.055, 14.063], [9.554, 4.341, 17.166], [7.574, 7.164, 18.516], [9.348, 10.133, 22.651], [4.092, 2.031, 20.642], [5.646, 4.343, 17.216], [0.6, 4.559, 20.838], [2.349, 10.132, 22.652], [3.977, 3.089, 17.099], [5.846, 2.074, 22.596], [7.308, 6.481, 16.233], [2.362, 4.438, 17.404], [2.351, 4.881, 22.653], [4.099, 0.78, 22.226], [9.346, 2.074, 22.597], [4.099, 4.558, 20.838], [5.846, 7.324, 22.599], [9.349, 3.445, 21.125], [4.004, 5.586, 16.99], [7.599, 0.781, 22.224], [4.098, 9.807, 20.838], [5.794, 0.697, 18.309], [0.711, 0.264, 16.905], [5.848, 8.695, 21.127], [4.025, 1.716, 18.568], [7.594, 2.034, 20.641], [5.791, 8.44, 19.0], [5.661, 9.522, 17.151], [9.35, 4.883, 22.651], [2.264, 8.305, 18.943], [7.599, 4.56, 20.835], [2.233, 5.822, 18.814], [6.156, 8.86, 15.193], [2.468, 0.625, 12.546], [8.326, 2.125, 15.252], [2.147, -0.111, 15.916], [2.185, 8.776, 15.637], [6.784, 7.344, 14.871], [10.471, 8.952, 14.093], [2.395, 0.684, 18.828], [8.039, 7.538, 13.642], [3.699, 0.353, 16.448], [6.457, 4.259, 12.778]]}, "run_times": ["melt and quench of 2 cells with the learned potential PET-MAD, 64 runs (155 atoms): 1,816 to 5,618 s each on 4 vCPUs (AMD EPYC, Intel Xeon).", "r²SCAN relaxation, 128 runs (155 atoms): 90 to 798 s each on 16 vCPUs (AMD EPYC, Intel Xeon).", "HSE06 single point, 4 runs (155 atoms): 434 to 780 s each on 16 vCPUs (AMD EPYC)."]}